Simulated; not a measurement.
{"formula": "VFeB", "space_group": "Pmma", "property": "orbital make-up of the electronic states", "method": {"name": "r²SCAN, with Löwdin's projections of the states", "program": "our DFT code", "known_error": "In our tests on 61 crystals, our DFT code and VASP agreed within 0.05 eV on a centre and 1 point on a share nine times in ten, but another choice of orbitals often changes a share by 10 to 60% of itself, and typically moves a centre by 0.1 eV, or by 0.3 for an early metal's d and 0.7 for a metal's p."}, "notes": ["Our DFT code projects the states on free atoms' orbitals, made orthogonal by Löwdin's method, and our own script averages over energy, so counts and shares are approximate.", "A shell's centre is the mean energy of the middle 80% of its filled states, over all its element's atoms, and its marks are the means around their 10% and 90% points. Its count includes its share of the bonds, so a formally empty shell has one too.", "Energies are from the Fermi level, and states are counted down to −12 eV, or −17 for V 3d and B 2p. A shell may have gaps between its marks, so its centre is a mean and needn't be a level. Weight in a distant band can pull a mark far out, and the centre too.", "Densities of states are of both spins, and are converged to about 5%, except beside narrow peaks and in dips. Those at the Fermi level are averaged over about 0.1 eV, so beside a steep edge they take in its tail.", "The rest of the states lies in shells that aren't named, such as most elements' outer s, or in no orbital, as between the atoms. Most metals' empty p shells aren't projected on, so their neighbours' counts and shares take in part of that weight.", "The remaining notes are on the crystal's structure and ground state.", "r²SCAN puts the magnetic metals Cr, Fe and Co too low in energy beside many of their compounds, so one that has been made can seem unstable, most of all where that element is among its competing phases.", "A non-collinear magnetic order, of which none was calculated, may be lower.", "r²SCAN can give a metal moments that are too large, or that the real one lacks, and can choose the wrong order."], "structure": {"cell": {"a": 9.907, "b": 2.981, "c": 5.78}, "sites": [["V", "2e", 0.25, 0, 0.146], ["V", "4i", 0.045, 0, 0.7687], ["Fe", "2f", 0.25, 0.5, 0.8019], ["Fe", "4j", 0.1234, 0.5, 0.4249], ["B", "2e", 0.25, 0, 0.5515], ["B", "4j", 0.086, 0.5, 0.0522]], "relaxed_in": "r²SCAN", "starting_structure": "a calculated one from the Alexandria database"}, "values": {"filled_shells": {"V 3d": {"electrons_per_atom": 3.9, "centre_eV": -2.59, "lower_mark_eV": -5.7, "upper_mark_eV": -0.7}, "Fe 3d": {"electrons_per_atom": 6.8, "centre_eV": -2.57, "lower_mark_eV": -4.9, "upper_mark_eV": -0.8}, "B 2p": {"electrons_per_atom": 2.7, "centre_eV": -4.26, "lower_mark_eV": -7.2, "upper_mark_eV": -1.8}}, "states_at_the_fermi_level_per_eV_per_atom": 0.55, "mean_states_per_eV_per_atom_in_ranges_from_the_fermi_level": {"−1.5 to 0 eV": 0.67, "−0.3 to 0 eV": 0.43, "0 to 0.3 eV": 0.62, "0 to 1.5 eV": 0.81}, "shares_at_the_fermi_level_percent": {"V 3d": 52, "Fe 3d": 39, "B 2p": 6, "the rest": 3}, "states_at_the_fermi_level_per_eV_per_atom_of_its_element": {"V 3d": 0.86, "Fe 3d": 0.65, "B 2p": 0.091}}, "ground_state": {"method": "r²SCAN", "program": "our DFT code", "energy_above_hull_meV_per_atom": 115, "magnetic_order": "antiferromagnetic"}, "notes_on_the_results": {"notes": ["Within 1.5 eV of the Fermi level the density of states, per eV and atom and averaged over about 0.1 eV, is highest (1.34) at +1.45 eV. Within 1.5 eV of the Fermi level it is lowest (0.37) at −0.30 eV."]}, "run_times": {"this_property": ["Our DFT code, r²SCAN single point with density of states (18 atoms, 288 k-points, 1,848-point k-mesh for the density of states, spin-polarised): 5.9 min on 16 vCPUs (Intel Xeon)."]}}